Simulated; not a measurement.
{"formula": "ZnAl2O4", "space_group": "Fd-3m", "property": "phonon-limited carrier mobility", "of": {"carriers": "electrons"}, "method": {"name": "Iterated Boltzmann equation with all phonons and electron–phonon matrix elements in PBEsol at the structure given, dipoles and quadrupoles included, on bands that our own script fitted to HSE06's, without spin–orbit coupling", "program": "ABINIT 10.8.3, and our DFT code for HSE06's bands", "known_error": "It leaves out defects, dopants, polarons and two-phonon scattering, and in our tests ten mobilities of crystals without oxygen came out 0.7 to 3.2 times those measured, and those of KTaO₃'s and anatase's electrons, which lie in bands of d states, five and eight times."}, "notes": ["The remaining notes are on the crystal's structure and ground state.", "The gap in r²SCAN is typically 20 to 30% too narrow, by our tests."], "caution": "Some of these results are doubtful; see the notes after them.", "structure": {"origin_choice": 2, "cell": {"a": 8.079}, "sites": [["Zn", "8a", 0.125, 0.125, 0.125], ["Al", "16d", 0.5, 0.5, 0.5], ["O", "32e", 0.2641, 0.2641, 0.2641]], "relaxed_in": "r²SCAN", "starting_structure": "a measured one from the Crystallography Open Database"}, "values": {"drift_mobility_300K_cm2_per_V_s": 280, "weighted_mobility_300K_cm2_per_V_s": 64, "diffusion_coefficient_300K_cm2_per_s": 7.2, "momentum_relaxation_time_300K_fs": 61, "acoustic_branches_share_of_resistance_to_nearest_5_percent": 0, "conductivity_mass_300K_in_electron_masses": 0.38, "density_of_states_mass_of_all_valleys_300K_in_electron_masses": 0.37, "effective_density_of_states_300K_1e19_per_cm3": 0.57, "modelled_seebeck_coefficient_at_1e18_per_cm3_300K_microvolt_per_K": -320, "modelled_highest_power_factor_300K_microwatt_per_cm_K2": 7.1, "electronic_permittivity": 3.1, "static_permittivity": 8.4, "highest_phonon_energy_meV": 103}, "measured": ["The measured static permittivity is 8.5, by microwave dielectric measurement, on a polycrystal (quoted by Shi et al., Journal of Electronic Materials, 2024).", "A static permittivity can change greatly with temperature where a phonon is soft."], "ground_state": {"method": "r²SCAN", "program": "our DFT code", "energy_above_hull_meV_per_atom": 0, "magnetic_order": "none"}, "notes_on_the_results": {"notes": ["The electrons lie in one valley at Γ.", "The permittivities are PBEsol's, with its gap widened by 1.92 eV, as much as HSE06 widens it between PBEsol's edges. 1/ε∞ − 1/ε₀, together with the polar phonons' energy, sets how strongly those of long wavelength scatter. At shorter wavelengths the scattering keeps more of PBEsol's own screening.", "The Seebeck coefficient and the power factor are from a model with these carriers alone, in which the conductivity is a power of the energy, fitted to the Boltzmann equation's solution. The power factor is the highest within the doping that the model covers, at about 6 × 10¹⁸ per cm³. The model leaves out scattering by dopants, screening by their carriers, and phonon drag. In our tests on 19 samples of seven crystals, within the doping that it covers, it gave 0.3 to 1.4 times the measured Seebeck coefficients, and typically 0.8 times. It gave 1.2 to 6 times four measured power factors. Whether a crystal with so wide a gap can be doped that far isn't calculated. With a third as many wavevectors the power factor is 8% higher.", "With PBEsol's own bands (conductivity mass 0.37 mₑ) and electronic permittivity (3.5), the mobility would be about the same. With a third as many wavevectors for the carriers, the mobility is 5% higher."]}, "run_times": {"this_property": ["ABINIT, PBEsol search for band valleys with its ground state (14 atoms): 8.0 min on 32 vCPUs (AMD EPYC).", "ABINIT, PBEsol DFPT electron–phonon coupling with its ground state and iterative Boltzmann mobilities (14 atoms, 3×3×3 q-mesh, k-meshes up to 52×52×52 near the band edge): 2.6 h on 60 vCPUs (Intel Xeon)."]}}